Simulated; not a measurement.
{"formula": "ZrRuAs", "space_group": "P-62m", "property": "electron–phonon coupling and superconductivity", "method": {"name": "An attempt at harmonic phonons and their coupling to the electrons by linear response in r²SCAN, without spin–orbit coupling, and then at the isotropic Eliashberg equations, with an assumed μ* of 0.13, the conventional value (arXiv:cond-mat/9604124), which we take at the phonons' root mean square energy", "program": "dft"}, "notes": ["The DFT code relaxed the crystal again in r²SCAN, where its volume is the same. Linear response gave its harmonic phonons and their coupling to the electrons, on a mesh that stands for a supercell 12 Å wide. The electrons' smearing of 0.4 eV, with which the phonons were calculated, can hide a weak charge-density wave. For the sums over the Fermi surface, the phonons and their coupling were interpolated onto a much denser mesh."], "caution": "Some of these results are doubtful; see the notes after them.", "structure": {"cell": {"a": 6.59, "c": 3.926}, "sites": [["Zr", "3f", 0.4182, 0, 0], ["Ru", "3g", 0.7559, 0, 0.5], ["As", "1a", 0, 0, 0], ["As", "2d", "1/3", "2/3", 0.5]], "relaxed_in": "r²SCAN", "starting_structure": "a calculated one from the Materials Project"}, "values": {"electron_phonon_coupling_lambda": null, "superconducting_temperature_K": null}, "measured": ["The measured superconducting critical temperature is 12 K (quoted by Guo et al., arXiv:1604.07958, 2016)."], "ground_state": {"method": "r²SCAN", "program": "dft", "energy_above_hull_meV_per_atom": 7, "magnetic_order": "none"}, "notes_on_the_results": {"notes": ["No value is given. Its Fermi surface has features that are too fine for the mesh. There were 2 runs, in which the phonons' mesh, the k-points and the Fermi surface's mesh stood for supercells of the following widths. At 12, 35 and 94 Å, the Fermi surface wasn't well resolved, and λ was 2.05. At 12, 35 and 141 Å, the Fermi surface wasn't well resolved, and λ was 2.04. No larger mesh was tried, by our limits on a calculation's memory and time.", "The run's numbers follow all the same. They may be far off.", "Coupling: λ = 2.04, with 1.02 states per eV per atom at r²SCAN's Fermi level. The density of states is averaged over much less than 0.1 eV, and a mean over that range differs from it. The phonons that couple have a logarithmic mean of 12.4 meV and a root mean square of 15.5 meV, so λ⟨ω²⟩ = 489 meV². That product goes inversely as the mass of the atoms that move, so it weighs light atoms most, and compares the strength of scattering only between crystals of like masses. The highest phonon is 34.9 meV.", "Phonons under 11.1 meV give half of λ. By wavevector, the 38% of the zone that couples most strongly gives half. The three lowest of the 27 branches give 40%. By the atoms that move, Zr gives 0.60, Ru gives 0.95 and As gives 0.49.", "Transition: the isotropic Eliashberg equations give 22.3 K with an assumed repulsion of μ* = 0.13 at the phonons' root mean square energy, 24.7 K with 0.10 and 20.1 K with 0.16. McMillan's formula gives 19.6 K, and Allen and Dynes's 23.0 K.", "The anisotropic equations, which let the gap vary over the Fermi surface as it can in a clean crystal, and follow the density of states away from the Fermi level, give 21.7 K. At a quarter of that temperature, the middle 90% of the states at the Fermi level have gaps of 4.02 to 5.34 meV, a spread of 29% of their mean.", "The coupling makes the electrons 1 + λ = 3.04 times as heavy, and with that their heat capacity over the temperature is γ = 21.90 mJ/(mol K²) per formula unit. The bands alone give a plasma energy of E = 2.9 eV and a Fermi speed of v = 0.23 × 10⁶ m/s, in the mean over directions. Without defects, the London penetration depth is then ħc√(1 + λ)/E = 119 nm. Mitrović's fit gives a superconducting gap of Δ = 4.59 meV for the isotropic transition, and so a coherence length of ħv/(πΔ(1 + λ)) = 3.4 nm.", "With an eighth of the points on the mesh for the Fermi surface, λ comes out within 1%, and the transition within 0.1 K. The density of states on the mesh for the Fermi surface is 17% above the converged one, so λ is probably about as much too high. The figure that is given for the states at the Fermi level is the converged one, and not the mesh's. These numbers are from the run at 12, 35 and 141 Å. At q = (0, 0, 0.5) and q = (0.5, 0, 0.5) in the reciprocal axes of the cell that is given, where a distortion would double the primitive cell, the phonons are merely interpolated, so an instability there could be missed.", "Its λ is over 1.3, and one so large is often overstated. In our test, three compounds with one got about two to four times the λ that measurements give. The Fermi level lies on a narrow peak, where the density of states is 88% above its mean over about 0.2 eV either way. The smeared phonons don't feel that peak, and scattering would wash it out, so λ may be too high. Spin fluctuations are left out, and if they are strong here they would lower the transition, or remove it.", "The remaining notes are on the crystal's structure and ground state.", "The crystal lies 7 meV per atom above another structure of this formula, one built by analogy with a form of ZrRuP, in space group Pnma."], "on_the_method": {"known_error": "In our tests on 39 superconductors it gave 0.3 to 5.5 times the measured transition temperature, and typically 1.3 times, on 20 its λ was typically 1.5 times the value inferred from experiment, and a few metals that hardly superconduct, or don't, got transitions of up to 12 K. Those runs had passed the checks that this one failed."}}, "run_times": {"this_property": ["r²SCAN single point, 2 runs (9 atoms): 5 s (96 k-points) and 16 s (832 k-points) on 4 vCPUs.", "r²SCAN relaxation (9 atoms, 360 k-points, 2 steps): 15 s on 4 vCPUs (AMD EPYC).", "r²SCAN DFPT electron–phonon coupling with its ground state, Boltzmann resistivity and Eliashberg equations, 2 runs (9 atoms, 324 k-points, 12-point q-mesh): 6.6 min (6,144-point fine k- and q-mesh) and 8.0 min (20,736-point fine k- and q-mesh) on 60 vCPUs (AMD EPYC).", "Together these used 15 vCPU-hours."]}}